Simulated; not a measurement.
{"material": "ErAu on ZnO(000-1)", "family": "contacts to zinc oxide and gallium oxide", "design": {"semiconductor": "ZnO", "face": "(000-1)", "contact": "ErAu"}, "name": "ErAu on ZnO(000-1)", "semiconductor": "ZnO", "semiconductor_face": "(000-1)", "contact": "ErAu", "contact_structure": "relaxed from COD 1510124", "contact_space_group": "Pm-3m", "spin": "none, so any magnetic order is left out", "terminating_element": null, "segregated_element": null, "method": "Periodic cells of alternating semiconductor and contact, each with two interfaces and its own orientation of the contact, which takes the strain. The learned potential PET-MAD chose each cell's endings and arrangement. Our DFT code then relaxed all but the semiconductor's middle in r²SCAN (PAW, 480 eV). That build's own runs of the bulk crystals set its energies and levels against tables of the crystals' lattices, energies of formation and HSE06 band edges. A barrier joins r²SCAN's Fermi level to the bulk's HSE06 band edges through the electrostatic potential in that middle, with spin–orbit coupling in the valence edge. It is the named face's, and the interface energy is the mean of that face's and the opposite one's. The interface energy is against the bulk semiconductor and the strained contact, whose strain energy is the learned potential's, at the chemical potentials given, which are in the middle of any range that is left free, and against the pure element for any added atoms. That with no reservoir has each cell at the potentials that favour it least, of those that the two crystals allow. A relaxation has settled once its forces are under 0.12 eV/Å and the next step promises under 0.03 eV, or once they are under 0.35 eV/Å and two steps have gained under 0.03 eV.", "check_against_measurements": {"summary": "This method failed its comparison with measurements on such contacts. Against published electron barriers of 28 contacts on ZnO and β-Ga₂O₃, it was 0.57 eV off (root mean square), and 0.28 eV too low on average. The difference between two contacts was 0.75 eV off, which is worse than the 0.25 eV of predicting none, as it makes barriers vary with the metal far more than measured ones do. Compounds and interface energies are unchecked. That comparison came before the search was made to favour stoichiometric faces, and a rerun of most of its cases was still worse than predicting none. The calculated gaps of ZnO and β-Ga₂O₃ are only 2.50 and 4.19 eV, against a measured 3.35 (as quoted in Allen's thesis, University of Canterbury, 2008) and 4.88 (as quoted by Mock et al., Physical Review B 96, 245205, 2017), so hole barriers are probably too low. So these values are this method's, and aren't known to be a real contact's.", "properties": {}}, "notes": ["on this polar face the barrier is rough, as the potential's slope in the semiconductor's middle is followed in a straight line to the face", "the 4f electrons of Er are held in the core, as for a trivalent atom", "every interface is clean and at 0 K; the search lets the outer 3 to 4 Å of each crystal mix, which for a reactive metal can take up most or all of the contact, as that may be only 11 Å thick", "the search is short and can miss the lowest arrangement, and the barriers have no image lowering or band bending", "the k-mesh is shifted to leave out the zone's centre, so states at a band's very edge aren't sampled; a negative barrier means that the Fermi level lies in the band, and its size is rough", "VASP supplied the band edges' small steps from the k-mesh to the true extrema, and the spin–orbit shift", "the learned potential was given Y in place of Er", "in choosing the cells, any more or less O than a stoichiometric face has was priced at whichever end of the semiconductor's range of chemical potentials favours it least", "the search could add or remove outer atoms, so the element that meets the contact needn't be the one that usually ends this face"], "caution": "Some of these results are doubtful; see the notes after them.", "electron_barrier_eV": null, "hole_barrier_eV": null, "hse06_band_gap_eV": 2.5, "interface_energy_J_per_m2": -3.85, "interface_energy_with_no_reservoir_J_per_m2": -1.76, "values_are": "means over the cells", "cells_without_a_result": 0, "barrier_standard_error_eV": null, "barrier_standard_error_is": null, "chemical_potentials_against_the_elements_eV": {"Zn": -1.64, "O": -1.64, "Er": -0.94, "Au": -0.94}, "cells": [{"contact_face": "(111)", "contact_strains_percent": [-1.1, -1.1], "area_angstrom2": 63.6, "formula": "Au18Er20O64Zn55", "electron_barrier_eV": null, "hole_barrier_eV": null, "interface_energy_J_per_m2": -3.85, "rough_electron_barrier_at_the_opposite_face_eV": null, "depth_of_the_deepest_atom_whose_bonding_differs_from_the_bulks_angstrom": 5.4, "k_mesh": [4, 4, 1], "largest_force_eV_per_angstrom": 0.039, "relaxation_settled": true, "thickest_mixed_layer_angstrom": 4.4, "contact_atoms": 38, "contact_atoms_over_3.6_angstrom_from_the_semiconductors": 18, "structure_from_the_learned_potential": {"lattice_angstrom": [[6.478, 5.61, 0.0], [-8.097, 2.805, 0.0], [-4.235, 2.667, 36.566]], "species": ["Au", "Au", "Au", "Au", "Au", "Au", "Er", "Er", "Er", "Er", "O", "O", "O", "O", "O", "O", "O", "O", "Zn", "Er", "Er", "Er", "O", "O", "O", "O", "O", "O", "O", "Zn", "Zn", "Zn", "Zn", "Zn", "Zn", "Zn", "Zn", "Zn", "Zn", "Zn", "Zn", "Zn", "O", "O", "O", "O", "O", "O", "O", "Zn", "Zn", "Zn", "Zn", "Zn", "Zn", "Zn", "O", "O", "O", "O", "O", "O", "O", "Zn", "Zn", "Zn", "Zn", "Zn", "Zn", "Zn", "O", "O", "O", "O", "O", "O", "O", "Zn", "Zn", "Zn", "Zn", "Zn", "Zn", "Zn", "O", "O", "O", "O", "O", "O", "O", "Zn", "Zn", "Zn", "Zn", "Zn", "Zn", "Zn", "O", "O", "O", "O", "O", "O", "O", "Zn", "Zn", "Zn", "Zn", "Zn", "Zn", "Zn", "O", "O", "O", "O", "O", "O", "O", "Zn", "Zn", "Zn", "Zn", "Zn", "O", "O", "Er", "O", "O", "O", "O", "O", "Er", "Er", "Er", "Au", "Au", "Zn", "Au", "Au", "Au", "Au", "Er", "Er", "Er", "Au", "Au", "Au", "Er", "Er", "Er", "Au", "Au", "Au", "Er", "Er", "Er"], "cartesian_positions_angstrom": [[-1.52, 4.477, -15.045], [1.733, 0.677, -15.202], [3.302, 5.424, -14.658], [-0.886, 1.679, -14.702], [0.605, 6.33, -15.27], [3.833, 2.535, -14.853], [0.841, 6.072, -12.418], [1.502, 1.872, -12.269], [-2.978, 5.274, -12.205], [-2.027, 1.214, -11.958], [-6.071, 2.563, -11.608], [1.114, 3.996, -11.633], [4.856, 4.644, -11.188], [-1.055, 5.737, -11.531], [-4.806, 5.051, -11.099], [2.54, 6.373, -11.037], [-2.524, 3.286, -11.119], [-0.174, 1.49, -10.88], [-4.412, 2.899, -10.53], [-1.247, 7.655, -10.268], [2.838, 4.287, -10.262], [-0.505, 3.794, -9.977], [1.419, 3.208, -8.965], [-0.286, 5.909, -9.119], [-5.014, 2.875, -8.596], [-3.272, 5.681, -7.534], [3.044, 5.525, -7.819], [-8.104, 2.852, -7.925], [-1.717, 2.873, -7.846], [1.191, 6.527, -7.886], [-6.54, 4.246, -7.901], [-1.76, 0.938, -7.935], [-3.429, 3.783, -7.933], [-1.394, 6.35, -7.534], [2.862, 3.531, -7.439], [-4.891, 2.796, -5.358], [-3.255, 5.609, -5.451], [-1.529, 2.893, -5.738], [0.072, 5.64, -5.706], [0.001, -0.026, -5.582], [1.556, 2.718, -5.625], [3.24, 5.626, -5.532], [-6.526, 3.674, -4.874], [3.222, 3.768, -4.917], [-3.22, 3.703, -5.019], [-1.642, 6.557, -4.9], [-1.601, 0.99, -5.1], [0.022, 3.774, -4.943], [1.671, 6.541, -4.877], [-6.478, 3.74, -2.929], [3.239, 3.74, -2.929], [-3.239, 3.74, -2.929], [-1.619, 6.545, -2.929], [-1.619, 0.935, -2.929], [0.0, 3.74, -2.929], [1.619, 6.545, -2.929], [-4.858, 2.805, -2.296], [-3.239, 5.61, -2.296], [-1.619, 2.805, -2.296], [0.0, 5.61, -2.296], [0.0, 0.0, -2.296], [1.619, 2.805, -2.296], [3.239, 5.61, -2.296], [-4.858, 2.805, -0.316], [-3.239, 5.61, -0.316], [-1.619, 2.805, -0.316], [0.0, 5.61, -0.316], [0.0, 0.0, -0.316], [1.619, 2.805, -0.316], [3.239, 5.61, -0.316], [-6.478, 3.74, 0.316], [3.239, 3.74, 0.316], [-3.239, 3.74, 0.316], [-1.619, 6.545, 0.316], [-1.619, 0.935, 0.316], [0.0, 3.74, 0.316], [1.619, 6.545, 0.316], [-6.478, 3.74, 2.296], [3.239, 3.74, 2.296], [-3.239, 3.74, 2.296], [-1.619, 6.545, 2.296], [-1.619, 0.935, 2.296], [0.0, 3.74, 2.296], [1.619, 6.545, 2.296], [-4.858, 2.805, 2.929], [-3.239, 5.61, 2.929], [-1.619, 2.805, 2.929], [0.0, 5.61, 2.929], [0.0, 0.0, 2.929], [1.619, 2.805, 2.929], [3.239, 5.61, 2.929], [-4.877, 2.788, 4.877], [-3.236, 5.667, 4.869], [-1.607, 2.795, 4.878], [-0.016, 5.591, 4.898], [0.035, -0.005, 4.902], [1.614, 2.777, 4.904], [3.225, 5.608, 4.885], [-6.451, 3.726, 5.627], [3.229, 3.741, 5.571], [-3.245, 3.77, 5.44], [-1.621, 6.544, 5.601], [-1.615, 0.92, 5.512], [-0.001, 3.724, 5.572], [1.606, 6.536, 5.555], [-3.271, 3.87, 7.33], [-1.578, 0.928, 7.448], [1.585, 6.548, 7.5], [3.196, 3.752, 7.508], [-0.057, 3.702, 7.529], [-6.363, 3.67, 7.606], [-1.637, 6.567, 7.564], [-1.733, 2.815, 8.092], [1.602, 2.788, 8.19], [0.02, 0.034, 8.168], [-0.011, 5.583, 8.182], [3.24, 5.624, 8.192], [-4.673, 2.764, 8.258], [-3.29, 5.615, 8.28], [-3.049, 2.415, 9.486], [1.414, 2.738, 10.099], [-0.093, 5.634, 10.12], [3.151, 5.553, 10.128], [-0.153, 0.157, 10.134], [-1.831, 1.094, 10.687], [-1.624, 6.697, 10.65], [-3.358, 5.54, 10.491], [-6.707, 3.835, 10.937], [2.949, 3.812, 11.025], [0.038, 3.819, 11.034], [1.549, 6.329, 11.038], [-3.404, 3.438, 11.165], [-5.369, 2.62, 12.008], [-1.476, 2.699, 12.134], [1.533, 4.636, 12.577], [-1.17, 5.924, 13.195], [0.341, 2.548, 14.577], [-3.076, 6.301, 14.887], [1.892, 7.104, 14.625], [-2.538, 3.64, 14.83], [-0.918, 8.112, 14.957], [2.598, 4.319, 15.298], [4.561, 6.472, 15.687], [-0.226, 5.23, 15.838], [-5.198, 4.27, 15.87], [0.244, 2.545, 17.583], [1.846, 7.148, 17.586], [-3.085, 6.143, 17.556], [-0.893, 8.074, 18.015], [2.393, 4.359, 18.363], [-2.487, 3.421, 18.294], [-0.324, 5.347, 18.855], [-5.251, 4.301, 18.915], [4.584, 6.232, 18.566], [0.275, 2.376, 20.674], [1.654, 7.182, 20.678], [-2.992, 6.21, 20.636]]}, "structure_relaxed_in_r2scan": {"lattice_angstrom": [[6.478, 5.61, 0.0], [-8.097, 2.805, 0.0], [-4.176, 2.445, 36.215]], "species": ["Au", "Au", "Au", "Au", "Au", "Au", "Er", "Er", "Er", "Er", "O", "O", "O", "O", "O", "O", "O", "O", "Zn", "Er", "Er", "Er", "O", "O", "O", "O", "O", "O", "O", "Zn", "Zn", "Zn", "Zn", "Zn", "Zn", "Zn", "Zn", "Zn", "Zn", "Zn", "Zn", "Zn", "O", "O", "O", "O", "O", "O", "O", "Zn", "Zn", "Zn", "Zn", "Zn", "Zn", "Zn", "O", "O", "O", "O", "O", "O", "O", "Zn", "Zn", "Zn", "Zn", "Zn", "Zn", "Zn", "O", "O", "O", "O", "O", "O", "O", "Zn", "Zn", "Zn", "Zn", "Zn", "Zn", "Zn", "O", "O", "O", "O", "O", "O", "O", "Zn", "Zn", "Zn", "Zn", "Zn", "Zn", "Zn", "O", "O", "O", "O", "O", "O", "O", "Zn", "Zn", "Zn", "Zn", "Zn", "Zn", "Zn", "O", "O", "O", "O", "O", "O", "O", "Zn", "Zn", "Zn", "Zn", "Zn", "O", "O", "Er", "O", "O", "O", "O", "O", "Er", "Er", "Er", "Au", "Au", "Zn", "Au", "Au", "Au", "Au", "Er", "Er", "Er", "Au", "Au", "Au", "Er", "Er", "Er", "Au", "Au", "Au", "Er", "Er", "Er"], "cartesian_positions_angstrom": [[-1.58, 4.633, -15.005], [1.671, 0.858, -15.121], [3.218, 5.604, -14.629], [-0.957, 1.855, -14.524], [0.518, 6.507, -15.136], [3.773, 2.716, -14.695], [0.847, 6.046, -12.368], [1.507, 1.822, -12.23], [-2.939, 5.223, -12.165], [-2.01, 1.17, -11.892], [-6.078, 2.522, -11.578], [1.118, 3.964, -11.613], [4.88, 4.604, -11.169], [-1.034, 5.69, -11.474], [-4.788, 5.016, -11.116], [2.549, 6.33, -11.021], [-2.49, 3.259, -11.078], [-0.151, 1.461, -10.849], [-4.399, 2.865, -10.539], [-1.239, 7.611, -10.276], [2.853, 4.234, -10.34], [-0.473, 3.781, -10.018], [1.476, 3.203, -8.991], [-0.285, 5.877, -9.097], [-5.015, 2.875, -8.601], [-3.29, 5.653, -7.569], [3.066, 5.513, -7.801], [-8.099, 2.815, -8.03], [-1.694, 2.837, -7.87], [1.207, 6.523, -7.909], [-6.577, 4.225, -7.955], [-1.74, 0.907, -7.982], [-3.406, 3.744, -7.96], [-1.396, 6.339, -7.538], [2.841, 3.523, -7.502], [-4.859, 2.754, -5.384], [-3.27, 5.592, -5.487], [-1.522, 2.882, -5.764], [0.072, 5.625, -5.685], [0.007, -0.04, -5.531], [1.564, 2.69, -5.643], [3.24, 5.604, -5.572], [-6.491, 3.642, -4.877], [3.218, 3.749, -4.919], [-3.209, 3.691, -5.009], [-1.654, 6.535, -4.9], [-1.597, 0.972, -5.102], [0.03, 3.753, -4.948], [1.679, 6.512, -4.871], [-6.478, 3.74, -2.929], [3.239, 3.74, -2.929], [-3.239, 3.74, -2.929], [-1.619, 6.545, -2.929], [-1.619, 0.935, -2.929], [0.0, 3.74, -2.929], [1.619, 6.545, -2.929], [-4.858, 2.805, -2.296], [-3.239, 5.61, -2.296], [-1.619, 2.805, -2.296], [0.0, 5.61, -2.296], [0.0, 0.0, -2.296], [1.619, 2.805, -2.296], [3.239, 5.61, -2.296], [-4.858, 2.805, -0.316], [-3.239, 5.61, -0.316], [-1.619, 2.805, -0.316], [0.0, 5.61, -0.316], [0.0, 0.0, -0.316], [1.619, 2.805, -0.316], [3.239, 5.61, -0.316], [-6.478, 3.74, 0.316], [3.239, 3.74, 0.316], [-3.239, 3.74, 0.316], [-1.619, 6.545, 0.316], [-1.619, 0.935, 0.316], [0.0, 3.74, 0.316], [1.619, 6.545, 0.316], [-6.478, 3.74, 2.296], [3.239, 3.74, 2.296], [-3.239, 3.74, 2.296], [-1.619, 6.545, 2.296], [-1.619, 0.935, 2.296], [0.0, 3.74, 2.296], [1.619, 6.545, 2.296], [-4.858, 2.805, 2.929], [-3.239, 5.61, 2.929], [-1.619, 2.805, 2.929], [0.0, 5.61, 2.929], [0.0, 0.0, 2.929], [1.619, 2.805, 2.929], [3.239, 5.61, 2.929], [-4.882, 2.79, 4.89], [-3.24, 5.671, 4.879], [-1.608, 2.797, 4.892], [-0.019, 5.596, 4.914], [0.032, -0.004, 4.92], [1.614, 2.777, 4.92], [3.223, 5.61, 4.898], [-6.455, 3.727, 5.636], [3.226, 3.743, 5.582], [-3.249, 3.772, 5.433], [-1.626, 6.543, 5.614], [-1.618, 0.92, 5.521], [-0.0, 3.727, 5.573], [1.606, 6.537, 5.564], [-3.281, 3.893, 7.33], [-1.579, 0.943, 7.469], [1.589, 6.56, 7.524], [3.189, 3.772, 7.532], [-0.047, 3.719, 7.545], [-6.366, 3.677, 7.638], [-1.646, 6.576, 7.595], [-1.734, 2.84, 8.082], [1.598, 2.797, 8.215], [0.013, 0.047, 8.194], [-0.011, 5.596, 8.206], [3.241, 5.64, 8.229], [-4.661, 2.775, 8.273], [-3.307, 5.626, 8.313], [-3.017, 2.444, 9.497], [1.403, 2.733, 10.129], [-0.106, 5.651, 10.144], [3.163, 5.58, 10.177], [-0.145, 0.157, 10.176], [-1.819, 1.147, 10.705], [-1.67, 6.679, 10.644], [-3.39, 5.553, 10.49], [-6.666, 3.811, 10.941], [2.947, 3.825, 11.034], [0.036, 3.827, 11.07], [1.536, 6.349, 11.071], [-3.389, 3.476, 11.175], [-5.307, 2.641, 11.996], [-1.481, 2.745, 12.14], [1.531, 4.644, 12.555], [-1.158, 5.912, 13.174], [0.362, 2.543, 14.499], [-3.046, 6.323, 14.882], [1.88, 7.08, 14.562], [-2.568, 3.632, 14.835], [-0.922, 8.12, 14.91], [2.616, 4.304, 15.238], [4.548, 6.477, 15.554], [-0.2, 5.175, 15.742], [-5.222, 4.268, 15.814], [0.273, 2.533, 17.543], [1.842, 7.128, 17.526], [-3.081, 6.091, 17.515], [-0.899, 8.046, 17.874], [2.398, 4.342, 18.227], [-2.472, 3.387, 18.115], [-0.332, 5.344, 18.658], [-5.245, 4.263, 18.74], [4.581, 6.222, 18.343], [0.27, 2.34, 20.524], [1.634, 7.169, 20.509], [-2.994, 6.143, 20.461]]}}], "notes_on_the_results": {"why_null": "Values of electron_barrier_eV, hole_barrier_eV, barrier_standard_error_eV, barrier_standard_error_is and rough_electron_barrier_at_the_opposite_face_eV that aren't known to be sound are left out.", "notes": ["in cell 1 one or more of the contact's atoms have at least four O neighbours, as in their oxide, which the mixed layer's thickness can miss; the barrier is that of this reacted interface", "in cell 1 the two interfaces together hold much more O than the semiconductor's formula gives, as the search could add and remove atoms; a real contact with less O to draw on could have another barrier", "in its cell the two crystals have mixed, so the interface isn't abrupt: the barrier there is that of the mixed layer found, and not of the contact's own crystal and face, and the interface energy includes the heat of that reaction, as far as this thin cell and short search let it go", "the search could add or remove atoms at the chemical potentials given, as if from a reservoir, and the interface energy includes what that gained; had the two crystals been their only source, with pure elements left over, the same cells would give −1.76 J/m², or less if those elements reacted in turn", "the bulk lattices, and any relaxation that isn't's, with its printed forces, are from older builds, which hold a lanthanide's 4f shell in the core by other PAW files: pslibrary's, with an added f projector"]}, "run_times": ["structure search with the learned potential PET-MAD (157 atoms): 896 s on 16 vCPUs (AMD EPYC).", "r²SCAN relaxation in our DFT code (157 atoms): 413 s on 16 vCPUs (AMD EPYC).", "r²SCAN single point of a contact's cell in our DFT code (157 atoms): 131 s on 32 vCPUs (Intel Xeon).", "r²SCAN single point of the bulk semiconductor in our DFT code (4 atoms): 3 s on 16 vCPUs (AMD EPYC).", "r²SCAN single points of the bulk references in our DFT code, 6 runs (1 to 4 atoms): 3 to 8 s each on 8 vCPUs (AMD EPYC, Intel Xeon)."]}